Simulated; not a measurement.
{"formula": "Ba2ZnGe2O7", "space_group": "P-42_1m", "property": "point defect", "of": {"defect": "Al on Ge's site"}, "method": {"name": "HSE06 supercell at one k-point, with the atoms held where r²SCAN left them after a search in PBEsol, and corrected for its size", "program": "VASP 6.6.1, with our DFT code for the band gap and the permittivities, and pydefect 0.10.1 for the correction", "known_error": "Only two deep acceptors' levels were checked, which were 0.06 and 0.13 eV deeper than measured; it binds localised holes less deeply than our study in r²SCAN, by up to 2 eV in the widest gaps."}, "notes": ["Charges from +1 to −1 were calculated, in a supercell of 48 atoms whose images lie 10.1 Å apart. There, at one mean-value k-point, away from Γ, VASP relaxed eleven defect structures with PBEsol, and then, with r²SCAN, the best at each charge that the defect held. A relaxation stops, often at its first step in the second functional, once it is predicted to gain under 4 meV more in the first or 8 meV in the second, and that gain is counted. One that runs out of steps may have up to 50 meV left. The size correction (after Kumagai and Oba) uses a static permittivity of 7.9 to 9.5 by axis.", "This Al has no valence electron left to give once the defect's charge is −1, so at +1 the further holes are on the host's atoms. Only the nearest neighbours are listed, so longer bonds may be left out.", "The remaining notes are on the crystal's structure and ground state.", "The gap in r²SCAN is typically 20 to 30% too narrow, by our tests."], "caution": "Some of these results are doubtful; see the notes after them.", "values": {"host_band_gap_eV": 5.04, "stable_charges": [1, 0, -1], "transition_levels": [{"charges": "+1/0", "above_valence_band_eV": 0.77, "below_conduction_band_eV": 4.27}, {"charges": "0/-1", "above_valence_band_eV": 1.16, "below_conduction_band_eV": 3.88}]}, "structure": {"cell": {"a": 8.364, "c": 5.574}, "sites": [["Ba", "4e", 0.1652, 0.6652, 0.4924], ["Zn", "2a", 0, 0, 0], ["Ge", "4e", 0.3587, 0.8587, 0.0387], ["O", "2c", 0, 0.5, 0.8421], ["O", "4e", 0.3614, 0.8614, 0.7295], ["O", "8f", 0.0798, 0.183, 0.8134]], "relaxed_in": "r²SCAN", "starting_structure": "a calculated one from the Materials Project"}, "ground_state": {"method": "r²SCAN", "program": "our DFT code", "energy_above_hull_meV_per_atom": 0, "magnetic_order": "none"}, "notes_on_the_results": {"notes": ["VASP then ran HSE06 on four of the defect's structures and on the perfect cell, with the atoms held. Those are the states that were stable in r²SCAN or might become so, and the hybrid hasn't tested any other charge. The valence-band top is the perfect cell's highest level, moved by r²SCAN's step from its k-point to the true top, and the gap of 5.0 eV is HSE06's by our DFT code.", "As the Fermi level rises through the gap, the defect's charge goes from +1 to 0, then −1. (+1/0) lies 0.77 eV above the valence-band top and 4.27 eV below the conduction-band bottom. (0/−1) lies 1.16 eV above the valence-band top and 3.88 eV below the conduction-band bottom.", "Counting from the valence-band top, the study from r²SCAN's energies, in the same gap, has (+1/0) unsettled at 0.00 eV; (0/−1) at 1.66 eV. That study's energy at a charge of 0 isn't plain r²SCAN's, whose self-interaction tends to spread a carrier. The trapped hole's energy is taken from its orbital, as calculated in the same structure without that carrier.", "At a charge of −1, it has 4 O at 1.73 to 1.77 Å, where Ge had 4 O at 1.72 to 1.80 Å. At a charge of 0, with one unpaired electron and 82% of the atoms' spin on one O, it has 4 O at 1.73 to 1.78 Å, where Ge had 4 O at 1.72 to 1.80 Å. At a charge of +1, it has 4 O at 1.69 to 1.79 Å, where Ge had 4 O at 1.72 to 1.80 Å, and lies 0.4 Å off the site, and 2 O atoms have moved 0.8 to 0.9 Å off their sites, and two O have formed a bond of 1.55 Å.", "With self-interaction taken out, the study in r²SCAN traps a hole 1.66 eV from the valence-band top, at a charge of 0. Methods can differ by half an eV or more on such a carrier, even on one structure.", "In the study in r²SCAN, the last hole at a charge of +1 is bound hardly more deeply, if at all, than one that traps itself in the perfect crystal, which gains 0.68 eV with its self-interaction avoided. So it may belong or pass to the host, and that charge may not be stable. HSE06 often makes so wide a gap too narrow, by a few tenths of an eV or, in the widest, by over 2 eV, so levels may lie further from one edge or both than is given, and one just inside the true gap may be missed."]}, "run_times": {"this_property": ["Our DFT code, r²SCAN single point (24 atoms, 24 k-points): 20 s on 4 vCPUs (AMD EPYC).", "Our DFT code, HSE06 single point (24 atoms, 16 k-points): 74 s on 16 vCPUs (AMD EPYC).", "Our DFT code, r²SCAN single point with band energies (24 atoms, 54 k-points, bands at 4 k-points): 30 s on 4 vCPUs (AMD EPYC).", "Our DFT code, r²SCAN DFPT Γ-point phonons, permittivity and Born charges with their ground state (24 atoms, 24 k-points, further k-points of its own for the field's response): 79 s on 16 vCPUs (AMD EPYC).", "pydefect, finite-size charge corrections, 20 runs: 2 to 3 s each on 4 vCPUs (AMD EPYC), summing to 47 s.", "Its runs, timed or not, include those on the perfect crystal, and the semilocal search for the defect's structures."]}}